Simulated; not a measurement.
{"title": "On YF₃(010), Hhfac hands one hfac to one Y atom, and leaves with one of the surface's halogen atoms", "sort": "barrier of a ligand exchange", "process": "A model of a step in thermal atomic layer etching. Materials and reagents are varied systematically, so this pair needn't be a known or workable etch.", "equation": "F* + Hhfac → hfac* + HF", "notation": "A star marks what is bound to the surface. Each gas is the one written molecule, though some would condense or form dimers, as those of Al and Ga do strongly. hfac is hexafluoroacetylacetonate.", "surface": "YF₃(010). The reacting atom is one of the top Y atoms, chosen for its low coordination. It starts with 8 F as neighbours, of which no F is terminal. Only paths that hand the ligand to that atom were searched.", "series": [{"series": "On fluorides and fluorinated surfaces, Hhfac hands one hfac to a metal atom, and leaves with one of the surface's halogen atoms", "what_changes": "the surface", "here": "YF₃(010)"}, {"series": "On YF₃(010), HL hands one L to one Y atom, and leaves with one of the surface's halogen atoms", "what_changes": "the ligand L", "here": "hfac"}], "method": {"slab": "The slab was cut from the crystal, at r²SCAN+rVV10's lattice, as a stoichiometric and nonpolar one whose ending the learned potential PET-MAD chose. Both its sides were relaxed in r²SCAN+rVV10 before its lowest atoms were held. For this record DFT relaxed all but the 36 held atoms of the slab's 144 (Y₃₆F₁₀₈), in a periodic cell of 13.02 by 13.46 Å at 71° (1.66 nm²) that is 27.5 Å high.", "dft": "Plane-wave PAW DFT, with a cutoff of 570 eV (around which the plane waves fade out), the Γ point alone, Gaussian smearing of 0.02 eV and a dipole correction. Each gas is one molecule in a box, at the same cutoff. Structures were converged on r²SCAN+rVV10's own forces, to 0.03 eV/Å unless a doubt says otherwise, by our optimiser, in which a learned potential only chooses the next point. Each energy is then a single point with a search for lower electronic states, magnetic ones included. The values in HSE06-D3(BJ), rev-vdW-DF2, RPBE and ωB97M-V are such single points on r²SCAN+rVV10's structures, and not those methods' own minima or saddles. RPBE has no dispersion term, so can put a state that dispersion binds, as it does a large adsorbed molecule, far too high.", "search": "Paths were searched with the potential PET-MAD (PET-MAD-S 1.6, learned from r²SCAN without spin), with D3(BJ) added. From 32 choices of reacting atoms it relaxed 274 poses with the bonds half made, tried to climb from 48 of them to saddles, and drove the bonds from 20 other starts, and found 13 paths, repeats included. The choices were of these sorts: H goes to a bridging F of the same Y atom; H goes to a bridging F that isn't bonded to that Y atom. 3 of the lowest paths were then tried in DFT. The record gives one that runs downhill from the gas if there is one, and otherwise the lowest, preferring those without side reactions. Each saddle has a negative curvature in DFT, and was followed down on both sides. A lower path, or another reaction altogether, may exist. Any barrier between the gas and the path's start wasn't searched for in DFT. Where a path's products lie above its saddle, it was ranked mostly by their energy in the potential. The potential also searched for deeper bound states, from about 30 starts in which the ligand had already passed. By the potential, none was deep enough for its rise to the products to exceed the path's largest.", "zero_point_terms": "They are harmonic, from the vibrations of 18 atoms at and around the reacting bonds, with all the others held.", "warnings": "The optimiser's points go through the program's interface for dynamics, which can warn of a trajectory's energy whenever the search jumps to an unrelated structure. A real change of electronic state at a given structure shows against its single point, and is then listed as a doubt."}, "known_errors": ["This sort missed our check against the temperatures at which chlorosilanes begin to exchange Cl for F on fluoride powders, which tests only an order. Over 14 cases, the path's highest point over the free reagent in r²SCAN+rVV10 put 16 of 22 like pairs (73%) in the measured order, where the mark was 75% and chance gives 50%. No other reagent or sort of surface was tested. Si(CH₃)₄, which doesn't react, lay above SiCl₄ on 5 of the 5 fluorides that have both values, where the mark was 5 of 6. No single step's measured barrier was found.", "A search with twice the effort and another seed led DFT to a highest saddle or a product over 0.1 eV lower in 8 of 28 repeated cases (by up to 1.19 eV), and to another sort of outcome in 3. On bare oxides alone, it found a lower one in 4 of 7. A finer k-mesh changed 14 cases' energies by 0.003 eV on average (0.4% of their mean size), and by at most 0.01.", "Molecules and crystals passed our check of the changes between like cases, against measured or tabulated enthalpies, which include the vibrations that these energies lack. r²SCAN+rVV10's mean errors, with their shares of the enthalpies' mean size, were 0.17 eV (5%) for 19 sublimations of halides, 0.10 eV (9%) for 13 gaseous dimers and adducts, 0.31 eV (33%) for 9 gas reactions that each exchange two to four F for Cl (half of it from InF₃ alone) and 0.33 eV (35%) for 4 reactions that form gaseous acetylacetonates. In the first two groups its values mostly lie above the enthalpies. On r²SCAN+rVV10's structures the four shares were 4, 8, 50 and 52% in HSE06-D3(BJ); 11, 10, 39 and 46% in rev-vdW-DF2; 43, 42, 41 and 53% in RPBE; 4, 5, 35 and 24% in ωB97M-V.", "Energies are electronic ones, extrapolated to no smearing, with no zero-point, thermal or entropy terms and no spin–orbit coupling. They hold for this slab and coverage, and the slab's size wasn't varied for this case."], "doubts": ["Some of these results are doubtful; see the notes after them."], "reacting_bonds": {"site_and_mechanism": "H goes to a bridging F of the same Y atom", "bonds_to_form": ["O146–Y27", "H145–F124"], "bonds_to_break": ["H145–O158"], "bonds_free_to_break_or_stay": ["F124–Y11", "F124–Y27"]}, "outcome": "One saddle was found on the path. The step's largest rise is from the path's start to the products apart.", "values": [{"quantity": "barrier", "definition": "The energy of the saddle less that of the path's start.", "eV": {"r²SCAN+rVV10": 0.69, "HSE06-D3(BJ)": 0.63, "rev-vdW-DF2": 0.64, "RPBE": 0.54, "ωB97M-V": 0.74}, "agreement": "The slab's 4 methods with dispersion span 0.11 eV, or 16% of r²SCAN+rVV10's value.", "zero_point_term_to_add_eV": {"r²SCAN+rVV10": -0.06}}, {"quantity": "saddle's energy from the gas", "definition": "The energy of the saddle less that of the reactants apart. It's negative where the saddle lies below the gas's level.", "eV": {"r²SCAN+rVV10": -0.58, "HSE06-D3(BJ)": -0.38, "rev-vdW-DF2": -0.26, "RPBE": 1.04, "ωB97M-V": -0.54}, "agreement": "The slab's 4 methods with dispersion agree on the sign, and span 0.32 eV, or 55% of r²SCAN+rVV10's value. RPBE, without dispersion, has the opposite sign to r²SCAN+rVV10.", "zero_point_term_to_add_eV": {"r²SCAN+rVV10": -0.03}}, {"quantity": "reverse barrier", "definition": "The energy of the saddle less that of the path's end.", "eV": {"r²SCAN+rVV10": 0.11, "HSE06-D3(BJ)": 0.16, "rev-vdW-DF2": 0.15, "RPBE": 0.25, "ωB97M-V": 0.08}, "agreement": "The slab's 4 methods with dispersion span 0.08 eV, or 73% of r²SCAN+rVV10's value.", "zero_point_term_to_add_eV": {"r²SCAN+rVV10": 0.0}}, {"quantity": "largest rise", "definition": "Each method's own largest rise from one state to a later one, between the reactants and the products, among the states that it calculated. In r²SCAN+rVV10 it's from the path's start to the products apart.", "eV": {"r²SCAN+rVV10": 1.44, "HSE06-D3(BJ)": 1.18, "rev-vdW-DF2": 1.23, "RPBE": 1.13, "ωB97M-V": 1.36}, "agreement": "The slab's 4 methods with dispersion span 0.26 eV, or 18% of r²SCAN+rVV10's value.", "zero_point_term_to_add_eV": {"r²SCAN+rVV10": -0.12}}, {"quantity": "adsorption energy", "definition": "The energy of the path's start less that of the reactants apart. It's negative where the gas binds, before it reacts. Only places near the reacting sites were searched.", "eV": {"r²SCAN+rVV10": -1.27, "HSE06-D3(BJ)": -1.01, "rev-vdW-DF2": -0.89, "RPBE": 0.5, "ωB97M-V": -1.28}, "agreement": "The slab's 4 methods with dispersion agree on the sign, and span 0.39 eV, or 31% of r²SCAN+rVV10's value. RPBE, without dispersion, has the opposite sign to r²SCAN+rVV10.", "zero_point_term_to_add_eV": {"r²SCAN+rVV10": 0.03}}, {"quantity": "reaction energy", "definition": "The energy of the products apart less that of the reactants apart. It's negative where the step releases energy. The surface after was relaxed from this path's end, and may not be in its lowest form.", "eV": {"r²SCAN+rVV10": 0.16, "HSE06-D3(BJ)": 0.16, "rev-vdW-DF2": 0.33, "RPBE": 1.13, "ωB97M-V": 0.08}, "agreement": "The slab's 4 methods with dispersion agree on the sign, and span 0.25 eV, or 156% of r²SCAN+rVV10's value. RPBE, without dispersion, has the same sign as r²SCAN+rVV10.", "zero_point_term_to_add_eV": {"r²SCAN+rVV10": -0.09}}, {"quantity": "reaction energy before anything leaves", "definition": "The energy of the path's end less that of the reactants apart.", "eV": {"r²SCAN+rVV10": -0.7, "HSE06-D3(BJ)": -0.54, "rev-vdW-DF2": -0.41, "RPBE": 0.8, "ωB97M-V": -0.62}, "agreement": "The slab's 4 methods with dispersion agree on the sign, and span 0.29 eV, or 41% of r²SCAN+rVV10's value. RPBE, without dispersion, has the opposite sign to r²SCAN+rVV10.", "zero_point_term_to_add_eV": {"r²SCAN+rVV10": -0.03}}, {"quantity": "desorption energy of what leaves", "definition": "The energy of the products apart less that of the path's end. It includes the surface's relaxation afterwards, and no barrier to it was searched for.", "eV": {"r²SCAN+rVV10": 0.86, "HSE06-D3(BJ)": 0.7, "rev-vdW-DF2": 0.74, "RPBE": 0.33, "ωB97M-V": 0.7}, "agreement": "The slab's 4 methods with dispersion agree on the sign, and span 0.16 eV, or 19% of r²SCAN+rVV10's value. RPBE, without dispersion, has the same sign as r²SCAN+rVV10.", "zero_point_term_to_add_eV": {"r²SCAN+rVV10": -0.06}}, {"quantity": "reaction energy once the surface has settled", "definition": "The same equation's energy, with the surface after in the lowest form that a separate search found for the ligand on that atom. It was relaxed by DFT, at a cutoff of 570 eV throughout, and no path to it was calculated. This record's doubts don't cover that form.", "eV": {"r²SCAN+rVV10": -0.3, "rev-vdW-DF2": -0.08, "RPBE": 0.86, "HSE06-D3(BJ)": -0.22, "ωB97M-V": -0.35}, "agreement": "The slab's 4 methods with dispersion agree on the sign, and span 0.27 eV, or 90% of r²SCAN+rVV10's value. RPBE, without dispersion, has the opposite sign to r²SCAN+rVV10."}], "rate_constants": {"about": "log₁₀ of rates in s⁻¹ over one saddle at one site, by harmonic transition-state theory. Each takes its method's energies, and r²SCAN+rVV10's quantum vibrations of the atoms that the zero-point terms cover, with those under 50 cm⁻¹ raised to that. The spread is that of the methods with dispersion. It isn't the whole error, since tunnelling, other paths, anharmonic motion and the other atoms' entropy are left out. None is given where a barrier is too low for the theory, or from a molecule that the method binds by under 3kT. They haven't been checked against measurements, and aren't rates of growth or etching.", "tables": [{"of": "From the gas over the saddle. It's for a free site and an ideal gas at 1 Torr, and holds while adsorbed molecules mostly desorb again. None is given where they would mostly fill the site. The products lie above this saddle, so the whole step can be far slower.", "rates": [{"celsius": 150, "log10_per_second": {"r²SCAN+rVV10": null, "HSE06-D3(BJ)": 3.7, "rev-vdW-DF2": 2.2, "RPBE": -13.3, "ωB97M-V": null}}, {"celsius": 250, "log10_per_second": {"r²SCAN+rVV10": null, "HSE06-D3(BJ)": 2.9, "rev-vdW-DF2": 1.7, "RPBE": -10.8, "ωB97M-V": 4.4}}, {"celsius": 350, "log10_per_second": {"r²SCAN+rVV10": 4.1, "HSE06-D3(BJ)": 2.4, "rev-vdW-DF2": 1.4, "RPBE": -9.1, "ωB97M-V": 3.7}, "spread_in_decades": 2.7}]}, {"of": "From the path's start over the saddle. The molecule can desorb instead, so this doesn't rank gases by how readily they react. The products lie above this saddle, so the whole step can be far slower.", "rates": [{"celsius": 150, "log10_per_second": {"r²SCAN+rVV10": 5.5, "HSE06-D3(BJ)": 6.2, "rev-vdW-DF2": 6.1, "RPBE": null, "ωB97M-V": 4.9}, "spread_in_decades": 1.3}, {"celsius": 250, "log10_per_second": {"r²SCAN+rVV10": 7.0, "HSE06-D3(BJ)": 7.6, "rev-vdW-DF2": 7.5, "RPBE": null, "ωB97M-V": 6.5}, "spread_in_decades": 1.1}, {"celsius": 350, "log10_per_second": {"r²SCAN+rVV10": 8.0, "HSE06-D3(BJ)": 8.5, "rev-vdW-DF2": 8.5, "RPBE": null, "ωB97M-V": 7.6}, "spread_in_decades": 0.9}]}, {"of": "Backwards from the path's end over the saddle. The molecule can desorb instead, so this doesn't rank gases by how readily they react.", "rates": [{"celsius": 150, "log10_per_second": {"r²SCAN+rVV10": 11.4, "HSE06-D3(BJ)": 10.8, "rev-vdW-DF2": 11.0, "RPBE": 9.8, "ωB97M-V": 11.8}, "spread_in_decades": 1.0}, {"celsius": 250, "log10_per_second": {"r²SCAN+rVV10": 11.7, "HSE06-D3(BJ)": 11.3, "rev-vdW-DF2": 11.4, "RPBE": 10.4, "ωB97M-V": 12.0}, "spread_in_decades": 0.7}, {"celsius": 350, "log10_per_second": {"r²SCAN+rVV10": 12.0, "HSE06-D3(BJ)": 11.6, "rev-vdW-DF2": 11.7, "RPBE": 10.9, "ωB97M-V": null}}]}]}, "states": {"about": "All of these are r²SCAN+rVV10's, unless a key names another method. An atom's number is its place in the cell, and a bonded neighbour is any atom within about 1.3 times the sum of the covalent radii, which at a saddle can be a mere contact. Energies count from the surface before the step, with any arriving gas far away. An imaginary wavenumber is from DFT's curvature along a direction that the optimiser's model gave, so its size is a lower limit. Stiff vibrations are the harmonic ones above 1300 cm⁻¹, of the atoms around the reacting bonds alone. A slab's gap and edges are those of the whole thin slab at its k-points, surface states and underside included, so they aren't the material's own. Where a molecule has no bound empty level, its LUMO is a state of its box. The dipole is the whole cell's, and is positive where its positive end is on top.", "in_order": [{"state": "the surface before the step", "is": "a minimum", "lengths_Å": {"F124–Y11": 2.22, "F124–Y27": 2.22}, "bonded_neighbours_Å": {"Y11": "8 F at 2.22 to 2.46", "Y27": "8 F at 2.22 to 2.46", "F124": "Y27 2.22, Y11 2.22"}, "bader_charges_e": {"Y11": 2.42, "Y27": 2.42, "F124": -0.8}, "gap_eV": {"r²SCAN+rVV10": 7.86, "HSE06-D3(BJ)": 9.2}, "band_edges_from_the_vacuum_eV": {"r²SCAN+rVV10": {"highest_filled": -9.49, "lowest_empty": -1.62}, "HSE06-D3(BJ)": {"highest_filled": -10.59, "lowest_empty": -1.39}}, "dipole_e_Å": 0.0}, {"state": "the arriving gas", "is": "a molecule of C₅H₂O₂F₆", "lengths_Å": {"H145–O158": 1.01}, "stiff_vibrations_per_cm": [1330, 1401, 1477, 1655, 1692, 2896, 3244], "bonded_neighbours_Å": {"H145": "O158 1.01", "O146": "C147 1.23", "O158": "H145 1.01, C153 1.31"}, "bader_charges_e": {"H145": 0.65, "O146": -1.15, "O158": -1.16}, "homo_lumo_gap_eV": {"r²SCAN+rVV10": 3.76, "HSE06-D3(BJ)": 4.67}}, {"state": "the path's start", "is": "a minimum", "energy_eV": -1.27, "lengths_Å": {"O146–Y27": 2.36, "H145–F124": 1.57, "H145–O158": 1.01, "F124–Y11": 2.23, "F124–Y27": 2.33}, "stiff_vibrations_per_cm": [1361, 1471, 1618, 1730, 3021, 3233], "bonded_neighbours_Å": {"Y11": "8 F at 2.22 to 2.46", "Y27": "8 F at 2.25 to 2.46, O146 2.36", "F124": "Y11 2.23, Y27 2.33", "H145": "O158 1.01", "O146": "C147 1.23, Y27 2.36", "O158": "H145 1.01, C153 1.32, Y8 2.81"}, "bader_charges_e": {"Y11": 2.42, "Y27": 2.43, "F124": -0.8, "H145": 0.69, "O146": -1.22, "O158": -1.22, "sum over the atoms from the gas": 0.0}, "gap_eV": {"r²SCAN+rVV10": 3.68, "HSE06-D3(BJ)": 4.61}, "dipole_e_Å": 0.25, "other_bonds_since_the_reactants": "Y8–O158 formed"}, {"state": "the saddle", "is": "a saddle", "energy_eV": -0.58, "lengths_Å": {"O146–Y27": 2.3, "H145–F124": 0.97, "H145–O158": 1.92, "F124–Y11": 2.31, "F124–Y27": 3.35}, "angles_deg": {"F124–Y27–O146": 49, "O158–H145–F124": 128, "Y11–F124–H145": 130, "Y27–F124–H145": 62}, "imaginary_wavenumber_per_cm": 596, "stiff_vibrations_per_cm": [1338, 1508, 1576, 1658, 3118, 3244], "bonded_neighbours_Å": {"Y11": "8 F at 2.21 to 2.42", "Y27": "F102 2.24, F128 2.24, F95 2.26, F61 2.28, F101 2.30, F57 2.33, F67 2.48, O146 2.30", "F124": "H145 0.97, Y11 2.31", "H145": "F124 0.97", "O146": "C147 1.26, Y27 2.30", "O158": "C153 1.26, Y8 2.37"}, "bader_charges_e": {"Y11": 2.42, "Y27": 2.42, "F124": -0.78, "H145": 0.76, "O146": -1.26, "O158": -1.24}, "gap_eV": {"r²SCAN+rVV10": 3.47, "HSE06-D3(BJ)": 4.32}, "dipole_e_Å": -0.03, "other_bonds_since_the_reactants": "Y8–O158 formed"}, {"state": "the path's end", "is": "a minimum", "energy_eV": -0.7, "lengths_Å": {"O146–Y27": 2.36, "H145–F124": 1.05, "H145–O158": 2.4, "F124–Y11": 2.24, "F124–Y27": 3.45}, "stiff_vibrations_per_cm": [1315, 1331, 1445, 1574, 1691, 1873, 3247], "bonded_neighbours_Å": {"Y11": "8 F at 2.22 to 2.43", "Y27": "F102 2.23, F128 2.25, F95 2.26, F61 2.28, F101 2.29, F57 2.30, F67 2.45, O146 2.36", "F124": "H145 1.05, Y11 2.24", "H145": "F124 1.05", "O146": "C147 1.29, Y27 2.36", "O158": "C153 1.24, Y8 2.34"}, "bader_charges_e": {"Y11": 2.42, "Y27": 2.42, "F124": -0.77, "H145": 0.71, "O146": -1.26, "O158": -1.22}, "gap_eV": {"r²SCAN+rVV10": 3.44, "HSE06-D3(BJ)": 4.36}, "dipole_e_Å": 0.03, "other_bonds_since_the_reactants": "Y8–O158 formed"}, {"state": "the surface after the step", "is": "a minimum", "lengths_Å": {"O146–Y27": 2.42}, "stiff_vibrations_per_cm": [1329, 1483, 1581, 1721, 3237], "bonded_neighbours_Å": {"Y11": "F123 2.21, F61 2.23, F68 2.23, F65 2.26, F72 2.28, F67 2.37, F58 2.44, O146 2.51", "Y27": "F128 2.21, F102 2.24, F61 2.25, F57 2.26, F101 2.29, F95 2.32, F67 2.51, O146 2.42", "O146": "C147 1.29, Y27 2.42, Y11 2.51", "O158": "C153 1.23, Y8 2.27"}, "bader_charges_e": {"Y11": 2.42, "Y27": 2.42, "O146": -1.29, "O158": -1.22}, "gap_eV": {"r²SCAN+rVV10": 3.41, "HSE06-D3(BJ)": 4.35}, "band_edges_from_the_vacuum_eV": {"r²SCAN+rVV10": {"highest_filled": -7.49, "lowest_empty": -4.08}, "HSE06-D3(BJ)": {"highest_filled": -8.07, "lowest_empty": -3.72}}, "dipole_e_Å": 0.06, "other_bonds_since_the_reactants": "Y8–O158 and Y11–O146 formed"}, {"state": "the leaving gas", "is": "a molecule of HF", "lengths_Å": {"H145–F124": 0.92}, "stiff_vibrations_per_cm": [4091], "bonded_neighbours_Å": {"F124": "H145 0.92", "H145": "F124 0.92"}, "bader_charges_e": {"F124": -0.72, "H145": 0.72}, "homo_lumo_gap_eV": {"r²SCAN+rVV10": 9.74, "HSE06-D3(BJ)": 10.74}}]}, "structures": {"about": "Positions in Å of the reacting groups and the atoms that hold them, with the vacuum along +z. The minima and saddles are r²SCAN+rVV10's. The slab is periodic in its plane, so two bonded atoms may be printed a cell apart.", "the path's start": "Y8 13.38 8.76 14.15; Y11 9.01 8.78 14.08; Y27 10.49 5.53 14.19; F124 10.21 7.48 15.45; H145 11.51 7.56 16.31; O146 11.38 5.32 16.36; C147 12.22 5.09 17.23; C148 12.36 3.64 17.74; F149 11.54 3.48 18.79; F150 12.00 2.74 16.81; F151 13.61 3.35 18.14; C152 13.04 6.07 17.86; C153 13.07 7.38 17.52; C154 14.03 8.32 18.25; F155 15.01 7.64 18.86; F156 14.58 9.21 17.43; F157 13.34 8.99 19.19; O158 12.33 8.04 16.65; H159 13.74 5.74 18.62", "the saddle": "Y8 13.34 8.76 14.23; Y11 8.96 8.84 14.07; Y27 10.55 5.41 14.13; F124 9.81 8.03 16.07; H145 10.64 7.57 16.24; O146 11.13 5.90 16.30; C147 11.90 5.64 17.26; C148 11.81 4.22 17.84; F149 10.84 4.19 18.77; F150 11.50 3.32 16.91; F151 12.95 3.83 18.43; C152 12.75 6.54 17.89; C153 12.95 7.82 17.38; C154 13.91 8.77 18.13; F155 14.47 8.19 19.20; F156 14.90 9.20 17.34; F157 13.23 9.84 18.56; O158 12.40 8.31 16.36; H159 13.31 6.22 18.76", "the path's end": "Y8 13.33 8.76 14.23; Y11 8.96 8.84 14.10; Y27 10.54 5.40 14.11; F124 9.68 8.09 16.09; H145 10.28 7.25 16.28; O146 10.84 6.07 16.35; C147 11.58 5.82 17.37; C148 11.39 4.41 17.94; F149 10.18 4.34 18.52; F150 11.43 3.49 16.98; F151 12.31 4.10 18.86; C152 12.44 6.68 18.00; C153 12.79 7.93 17.43; C154 13.74 8.86 18.23; F155 14.14 8.31 19.38; F156 14.83 9.15 17.51; F157 13.10 10.00 18.51; O158 12.40 8.36 16.34; H159 12.93 6.37 18.91"}, "notes_on_the_results": {"doubts": ["This path leaves the surface 0.46 eV above its lowest form, so its reaction energy, and any rise to its products, overstate what the exchange has to cost."]}, "run_times": ["search for a molecule's low forms with the learned potential OrbMol-v2, 2 runs (2 to 15 atoms): 16 to 82 s each on 8 vCPUs (AMD EPYC).", "search for the step's paths with the learned potential PET-MAD and D3(BJ) (159 atoms): 7,961 s on 16 vCPUs (AMD EPYC).", "r²SCAN+rVV10 relaxation, with the learned potential PET-MAD choosing the steps, 10 runs (144 to 159 atoms): 45 to 227 s each on 16 vCPUs (AMD EPYC, Intel Xeon).", "r²SCAN+rVV10 single point, with a search for lower electronic states, 13 runs (144 to 159 atoms): 117 to 556 s each on 16 vCPUs (AMD EPYC, Intel Xeon).", "r²SCAN+rVV10 relaxation of a molecule in the DFT code, with the learned potential PET-MAD choosing the steps, 3 runs (2 to 15 atoms): 15 to 44 s each on 8 vCPUs (AMD EPYC, Intel Xeon).", "r²SCAN+rVV10 single point of a molecule in the DFT code, with a search for lower electronic states, 4 runs (2 to 15 atoms): 14 to 38 s each on 8 vCPUs (AMD EPYC).", "r²SCAN+rVV10 search for saddles and their ends in the DFT code, with the learned potential PET-MAD choosing the steps (159 atoms): 4,749 s on 16 vCPUs (AMD EPYC).", "rev-vdW-DF2 single point of a molecule in the DFT code, with a search for lower electronic states, 3 runs (2 to 15 atoms): 18 to 22 s each on 8 vCPUs (AMD EPYC).", "RPBE single point of a molecule in the DFT code, with a search for lower electronic states, 3 runs (2 to 15 atoms): 8 to 12 s each on 8 vCPUs (AMD EPYC).", "HSE06-D3(BJ) single point of a molecule in the DFT code, with a search for lower electronic states, 2 runs (15 atoms): 17 to 19 s each on one H200.", "ωB97M-V single point of a molecule in the DFT code, with a search for lower electronic states, 2 runs (15 atoms): 18 to 22 s each on one H200.", "HSE06-D3(BJ) single point of a molecule in the DFT code, with a search for lower electronic states, 2 runs (2 atoms): 19 s each on 8 vCPUs (AMD EPYC).", "ωB97M-V single point of a molecule in the DFT code, with a search for lower electronic states, 2 runs (2 atoms): 53 to 66 s each on 8 vCPUs (AMD EPYC).", "rev-vdW-DF2 single point, with a search for lower electronic states, 3 runs (144 to 157 atoms): 46 to 77 s each on 16 vCPUs (AMD EPYC).", "RPBE single point, with a search for lower electronic states, 3 runs (144 to 157 atoms): 39 to 83 s each on 16 vCPUs (AMD EPYC).", "HSE06-D3(BJ) single point, with a search for lower electronic states, 3 runs (144 to 157 atoms): 20 to 22 s each on one H200.", "ωB97M-V single point, with a search for lower electronic states, 3 runs (144 to 157 atoms): 43 to 90 s each on one H200.", "rev-vdW-DF2 single points on 4 structures in the DFT code, with a search for lower electronic states (159 atoms): 288 s on 16 vCPUs (AMD EPYC).", "RPBE single points on 4 structures in the DFT code, with a search for lower electronic states (159 atoms): 285 s on 16 vCPUs (AMD EPYC).", "HSE06-D3(BJ) single points on 4 structures in the DFT code, with a search for lower electronic states (159 atoms): 89 s on one H200.", "ωB97M-V single points on 4 structures in the DFT code, with a search for lower electronic states (159 atoms): 286 s on one H200.", "r²SCAN+rVV10 force constants by finite differences in the DFT code, 5 runs (144 to 159 atoms): 180 to 2,106 s each on 16 vCPUs (AMD EPYC, Intel Xeon).", "r²SCAN+rVV10 force constants by finite differences in the DFT code, 2 runs (2 to 15 atoms): 33 to 638 s each on 8 vCPUs (AMD EPYC).", "search for bound states with the learned potential PET-MAD and D3(BJ) (159 atoms): 531 s on 16 vCPUs (AMD EPYC).", "search for low forms with the learned potential PET-MAD and D3(BJ) (157 atoms): 2,588 s on 16 vCPUs (AMD EPYC).", "r²SCAN+rVV10 relaxation of a molecule in the DFT code, with the learned potential OrbMol-v2 choosing the steps, 2 runs (2 to 15 atoms): 12 to 27 s each on 16 vCPUs (AMD EPYC).", "r²SCAN+rVV10 single point of a molecule in the DFT code, with a search for lower electronic states (15 atoms): 29 s on 16 vCPUs (AMD EPYC).", "rev-vdW-DF2 single point of a molecule in the DFT code, with a search for lower electronic states (15 atoms): 20 s on 16 vCPUs (AMD EPYC).", "RPBE single point of a molecule in the DFT code, with a search for lower electronic states (15 atoms): 13 s on 16 vCPUs (AMD EPYC)."]}